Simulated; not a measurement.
{"formula": "Ag3Cu3P2S8", "space_group": "P1", "property": "point defect", "of": {"defect": "F on S's site", "site": ["S", "1a", 0.4005, 0.5022, 0.7772]}, "method": {"name": "r²SCAN supercell at one k-point, searched from several starting structures in PBEsol, corrected for its size, and set against HSE06's band edges", "program": "VASP 6.6.1, with our DFT code for the band edges and the permittivity, and pydefect 0.10.1 for the correction", "known_error": "Twenty donors' levels were 0.15 eV from measured ones on average, but the seven deeper than 0.1 eV were 0.4 off and the worst 1.4; formation energies were 0.5 eV off for Schottky and Frenkel pairs, nearly all in halides, and a like calculation of neutral oxygen vacancies was 0.8 eV off."}, "notes": ["F₂ is taken as no richer than at 1000 K and 1 bar, and all else is at 0 K.", "Only the nearest neighbours are listed, so longer bonds may be left out.", "The remaining notes are on the crystal's structure and ground state.", "r²SCAN puts Cu's and Ag's filled d levels too high, so such a compound's gap is typically 0.6 to 1.1 eV too narrow, and can close."], "caution": "Some of these results are doubtful; see the notes after them.", "values": {"host_band_gap_eV": 2.33, "stable_charges": [1, -1], "transition_levels": [{"charges": "+1/-1", "above_valence_band_eV": 1.25, "below_conduction_band_eV": 1.08}], "formation_energy_with_fermi_level_at_valence_band_top_eV": {"+1": 0.11, "0": 2.29, "-1": 2.61}, "formation_energy_with_fermi_level_in_mid_gap_eV": 1.28, "growth_for_these_energies": {"favours_the_defect": "most", "chemical_potentials_from_elements_at_0_K_eV": {"F": -3.33, "S": -0.5}, "in_equilibrium_with": ["the phases into which the crystal would decompose, in its place", "elemental Ag", "solid Ag₃PS₄ from the Materials Project", "solid AgCu₂PS₄ from the Materials Project", "solid Cu₂P₇ from the Materials Project", "solid PF₅ from the Materials Project"]}}, "structure": {"cell": {"a": 6.261, "b": 6.365, "c": 7.705, "alpha": 89.59, "beta": 89.63, "gamma": 89.48}, "sites": [["Ag", "1a", 0, 0, 0], ["Ag", "1a", 0.0079, 0.474, 0.7398], ["Ag", "1a", 0.4834, 0.2983, 0.4914], ["Cu", "1a", 0.0023, 0.4863, 0.2464], ["Cu", "1a", 0.4877, 0.8577, 0.7512], ["Cu", "1a", 0.494, 0.8416, 0.2468], ["P", "1a", 0.4944, 0.3482, 0.0019], ["P", "1a", 0.9805, 0.974, 0.4919], ["S", "1a", 0.313, 0.9351, 0.4967], ["S", "1a", 0.3624, 0.5026, 0.2161], ["S", "1a", 0.4001, 0.0326, 1.0012], ["S", "1a", 0.4005, 0.5022, 0.7772], ["S", "1a", 0.821, 0.363, 0.0141], ["S", "1a", 0.8521, 0.8471, 0.7159], ["S", "1a", 0.859, 0.8161, 0.278], ["S", "1a", 0.8894, 0.2846, 0.4752]], "relaxed_in": "r²SCAN", "starting_structure": "a calculated one from the Materials Project"}, "ground_state": {"method": "r²SCAN", "program": "our DFT code", "energy_above_hull_meV_per_atom": 6, "magnetic_order": "none"}, "notes_on_the_results": {"notes": ["Charges from +1 to −1 were calculated, in a supercell of 64 atoms whose images lie 11.8 Å apart. There, at one mean-value k-point, away from Γ, VASP relaxed 13 defect structures with PBEsol, and then, with r²SCAN, the best at each charge that the defect held. A relaxation stops, often at its first step in the second functional, once it is predicted to gain under 4 meV more in the first or 8 meV in the second, and that gain is counted. One that runs out of steps may have up to 50 meV left. The size correction (after Kumagai and Oba) uses a static permittivity of 9.3 to 9.9 by axis. Of three sites it is on the one that is lowest at a charge of +1, by 0.06 and 0.17 eV in PBEsol. Its other charges were started only there, and on another site its levels may differ. Of the eight sites that S has, only three were calculated.", "Aligned by the mean electrostatic potential, HSE06's valence-band top lies 0.65 eV below r²SCAN's, and its conduction-band bottom 0.21 eV above r²SCAN's, whose gap is 1.47 eV with the supercell's settings. Unless it is said below, a deep level stays put while those edges move, so its depth changes by that edge's shift.", "The level (+1/−1) takes more than one electron at once (negative U), and there the charge 0 lies 0.92 eV higher.", "At a charge of +1, it has 1 P at 1.59 Å, where S had 1 P at 2.07 Å, 1 Cu at 2.34 Å and 2 Ag at 2.48 to 2.61 Å (of which 2 Ag are now 3.27 to 3.64 Å away and 1 Cu is now 3.48 Å away), and lies 0.7 Å off the site. At a charge of −1, it has 1 Cu at 2.09 Å and 2 Ag at 2.30 Å, where S had 1 P at 2.07 Å, 1 Cu at 2.34 Å and 2 Ag at 2.48 to 2.61 Å (of which 1 P is now 2.95 Å away), and lies 1.1 Å off the site.", "These energies put the crystal 6 meV per atom above its competing phases of other formulas, which is within the functional's error, so it is taken as level with them, which narrows the chemical potentials' range or fixes them.", "These further numbers aren't settled. At a charge of 0 the search for a trapped electron found one that is bound by 0.39 eV, but only 19% of it lies on its leading atom. The distortion that traps the electron costs 0.67 eV, so that its light would peak at 1.27 eV."]}, "run_times": {"this_property": ["Our DFT code, r²SCAN single point (16 atoms, 36 k-points): 21 s on 4 vCPUs (AMD EPYC).", "Our DFT code, HSE06 single point with band energies (16 atoms, 54 k-points, bands at 4 k-points): 3.0 min on 32 vCPUs (AMD EPYC).", "Our DFT code, r²SCAN single point with band energies (16 atoms, 64 k-points, bands at 4 k-points): 13 s on 16 vCPUs (AMD EPYC).", "Our DFT code, r²SCAN DFPT Γ-point phonons, permittivity and Born charges with their ground state (16 atoms, 54 k-points, further k-points of its own for the field's response): 3.4 min on 16 vCPUs (AMD EPYC).", "pydefect, finite-size charge corrections, 15 runs: 2 to 3 s each on 4 vCPUs (Intel Xeon), summing to 31 s.", "Its runs, timed or not, include those on the perfect crystal, and any on an element, but not those behind its hull of competing phases."]}}